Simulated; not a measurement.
{"formula": "La2Co4Ge3Sb", "space_group": "P4mm", "property": "Bader charges", "method": {"name": "r²SCAN, with Bader's analysis of the density", "program": "our DFT code", "known_error": "In our tests on over 100 crystals, our DFT code's and VASP's mean charges of an element differed by 0.01 e in the median, and by about 0.3 e at most, in perchlorates, where our DFT code's match a calculation with all the electrons."}, "notes": ["A Bader charge is not an oxidation state: in a salt it's usually smaller, and in an alloy it also counts how the atoms share the space.", "Our own script averages the atoms' charges, and gives any maximum of the density on a bond between two like atoms of a non-metal or metalloid to those atoms.", "Electrons between the atoms, as in an electride, count as an atom's unless the density has a maximum there.", "The values leave out spin–orbit coupling.", "The remaining notes are on the crystal's structure and ground state.", "r²SCAN puts the magnetic metals Cr, Fe and Co too low in energy beside many of their compounds, so one that has been made can seem unstable, most of all where that element is among its competing phases.", "r²SCAN can give a metal moments that are too large, or that the real one lacks, and can choose the wrong order."], "caution": "The crystal's structure or ground state is in some doubt; see the notes after the results.", "values": {"mean_charges_e": {"La": 1.52, "Co": -0.21, "Ge": -0.54, "Sb": -0.59}, "mean_basin_volumes_Å3": {"La": 21.4, "Co": 14.3, "Ge": 19.0, "Sb": 25.0}}, "structure": {"cell": {"a": 4.194, "c": 10.334}, "sites": [["La", "1a", 0, 0, 0], ["La", "1b", 0.5, 0.5, 0.4836], ["Co", "2c", 0.5, 0, 0.2395], ["Co", "2c", 0.5, 0, 0.7208], ["Ge", "1a", 0, 0, 0.3487], ["Ge", "1a", 0, 0, 0.6141], ["Ge", "1b", 0.5, 0.5, 0.1358], ["Sb", "1b", 0.5, 0.5, 0.853]], "relaxed_in": "r²SCAN", "starting_structure": "a calculated one, made by putting other elements into a structure from the Materials Project or the Crystallography Open Database and relaxing it with the learned potential PET-OMat"}, "ground_state": {"method": "r²SCAN", "program": "our DFT code", "energy_above_hull_meV_per_atom": 74, "magnetic_order": "antiferromagnetic"}, "notes_on_the_results": {"notes": ["The remaining notes are on the crystal's structure and ground state.", "In its magnetic order, a distortion strains the crystal by up to 1.3%, which is averaged out in the structure that is given."]}, "run_times": {"this_property": ["Our DFT code, r²SCAN single point with Bader charges (20 atoms, 288 k-points, spin-polarised): 3.4 min on 16 vCPUs (AMD EPYC)."]}}